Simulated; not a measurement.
{"formula": "TlTiSnCl6", "space_group": "C2/c", "property": "Bader charges", "method": {"name": "r²SCAN+U+rVV10 (U = 1.4 eV on Ti), with Bader's analysis of the density", "program": "our DFT code", "known_error": "In our tests on over 100 crystals, our DFT code's and VASP's mean charges of an element differed by 0.01 e in the median, and by about 0.3 e at most, in perchlorates, where our DFT code's match a calculation with all the electrons."}, "notes": ["A Bader charge is not an oxidation state: in a salt it's usually smaller, and in an alloy it also counts how the atoms share the space.", "Our own script averages the atoms' charges, and gives any maximum of the density on a bond between two like atoms of a non-metal or metalloid to those atoms.", "The values leave out spin–orbit coupling.", "The remaining notes are on the crystal's structure and ground state.", "In our tests on five chlorides and bromides, the gap in r²SCAN with a U was up to 1.5 eV too narrow.", "r²SCAN+U+rVV10 can choose the wrong magnetic order, or give one to a crystal that really has none.", "A U can give moments to a compound with one d electron that really has none, as it does the metal SrVO₃, and VO₂, whose ions really pair.", "With a U, an order of the d orbitals can distort a crystal far more than it really does."], "caution": "The crystal's structure or ground state is in some doubt; see the notes after the results.", "structure": {"cell": {"a": 7.5, "b": 11.019, "c": 12.665, "beta": 92.72}, "sites": [["Tl", "4a", 0, 0, 0], ["Ti", "4e", 0, 0.338, 0.25], ["Sn", "4e", 0, 0.6916, 0.25], ["Cl", "8f", 0.1443, 0.4963, 0.8557], ["Cl", "8f", 0.179, 0.1899, 0.3564], ["Cl", "8f", 0.223, 0.3327, 0.1222]], "relaxed_in": "r²SCAN+U+rVV10 (U = 1.4 eV on Ti)", "starting_structure": "a calculated one from the Alexandria database"}, "values": {"mean_charges_e": {"Tl": 0.8, "Ti": 1.92, "Sn": 1.35, "Cl": -0.68}, "mean_basin_volumes_Å3": {"Tl": 32.9, "Ti": 9.7, "Sn": 24.1, "Cl": 31.5}}, "ground_state": {"method": "r²SCAN+U+rVV10", "program": "our DFT code", "energy_above_hull_meV_per_atom": 44, "magnetic_order": "ferromagnetic", "kind_of_order_is_decided_in_this_method": false}, "notes_on_the_results": {"notes": ["The basins leave out 2% of the cell, where the density is under 0.001 electrons per bohr³.", "The remaining notes are on the crystal's structure and ground state.", "The crystal's relaxation moved far from the starting structure.", "The crystal's relaxation began in space group P-31c with 18 atoms in the primitive cell, and didn't keep that symmetry.", "The magnetic order is undecided, since the lowest states are too close to rank with confidence.", "The gap depends on the order: in r²SCAN+U+rVV10 and on the same k-points, another state, with opposed spins and no net moment, has a gap that is 0.15 eV wider."]}, "run_times": {"this_property": ["Our DFT code, r²SCAN+U+rVV10 single point with Bader charges (18 atoms, 96 k-points, spin-polarised): 81 s on 16 vCPUs (Intel Xeon)."]}}